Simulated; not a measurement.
{"formula": "GaRhSe3", "space_group": "P2_1/m", "property": "spin–orbit splittings at the band edges", "method": {"name": "r²SCAN with spin–orbit coupling", "program": "dft", "known_error": "In our tests on 11 semiconductors with no atom heavier than tellurium, r²SCAN's split-off energies were typically 5% under the measured ones (in Carrier and Wei, arXiv:cond-mat/0403409), while its gaps are usually too narrow, and its spin splittings have had only one test against measurement (Sakano et al., arXiv:1205.3005)."}, "notes": ["The bands, and so the gap, were made self-consistent with spin–orbit coupling, with no atom moved.", "The crystal has an inversion, which with time reversal keeps every level twofold, so no band's spins are split.", "Coordinates of k are in the reciprocal axes of the conventional cell."], "caution": "The crystal's structure or ground state is in some doubt; see the notes after the results.", "values": {"r²SCAN_gap_without_the_coupling_eV": 0.92, "r²SCAN_gap_with_the_coupling_eV": 0.88, "valence_top_at": "Γ", "conduction_bottom_at": "near k = (0.49, 0.01, −0.23)", "valence_spin_splitting_meV": 0, "valence_spin_splitting_coefficient_α_eV_Å": 0, "conduction_spin_splitting_meV": 0, "conduction_spin_splitting_coefficient_α_eV_Å": 0}, "structure": {"cell": {"a": 6.33, "b": 3.747, "c": 9.655, "beta": 97.51}, "sites": [["Ga", "2e", 0.0243, 0.25, 0.2504], ["Rh", "2e", 0.4522, 0.25, 0.8309], ["Se", "2e", 0.1442, 0.25, 0.647], ["Se", "2e", 0.398, 0.25, 0.2977], ["Se", "2e", 0.7198, 0.25, 0.052]], "relaxed_in": "r²SCAN+rVV10", "starting_structure": "a calculated one from the Alexandria database"}, "ground_state": {"method": "r²SCAN+rVV10", "program": "dft", "energy_above_hull_meV_per_atom": 68, "magnetic_order": "none"}, "notes_on_the_results": {"notes": ["Without the coupling, neither edge is a threefold level that lies clear of the other bands, so no split-off energy is given.", "The remaining notes are on the crystal's structure and ground state.", "Another structure of this formula, one from Alexandria in space group Pnma, lies 58 meV per atom below the crystal.", "At its size, the gap in r²SCAN+rVV10 is typically 20 to 40% too narrow, by our tests, and can be under half the real one."]}, "run_times": {"this_property": ["r²SCAN single point, 2 runs (10 atoms): 8 s (36 k-points) and 18 s (168 k-points) on 4 vCPUs (AMD EPYC).", "r²SCAN single point with band energies (10 atoms, 100 k-points, bands at 181 k-points): 9 s on 16 vCPUs (AMD EPYC).", "r²SCAN single point with band energies, 2 runs (10 atoms, 100 k-points): 13 s (bands at 11 k-points) and 17 s (bands at 38 k-points) on 4 vCPUs (AMD EPYC).", "r²SCAN+SOC single point with band energies (10 atoms, 72 k-points, with a search for the band edges over many further k-points): 16 s on 16 vCPUs (AMD EPYC).", "Together these used 10 vCPU-minutes."]}}